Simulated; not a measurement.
{"formula": "Sr3Rh3Ga8", "space_group": "Immm", "property": "plasma frequency and Fermi velocity", "method": {"name": "r²SCAN", "program": "The DFT code and BoltzTraP2 26.3.1", "known_error": "In our tests on 28 metals, its plasma frequencies missed the measured ones by 13% in the median and were mostly too high, most of all in the magnets Fe and FeSn, at 1.7 and 2.6 times the measured."}, "notes": ["BoltzTraP2 interpolated the bands from 2392 irreducible k-points. The sums over the Fermi surface are at 300 K, without spin–orbit coupling. The plasma frequency is Drude's, unscreened. All electrons are taken to have one mean free path λ, which isn't calculated. Correlations that make electrons heavier are left out."], "values": {"plasma_frequency_eV": 3.04, "rms_fermi_velocity_1e5_m_per_s": 3.63, "resistivity_times_mean_free_path_1e-16_ohm_m2": 21.7, "lowest_plasma_frequency_eV": 2.68, "highest_plasma_frequency_eV": 3.49, "resistivity_times_mean_free_path_along_best_axis_1e-16_ohm_m2": 15.6, "resistivity_times_mean_free_path_along_worst_axis_1e-16_ohm_m2": 28.5}, "structure": {"cell": {"a": 4.295, "b": 10.178, "c": 12.728}, "sites": [["Sr", "2a", 0, 0, 0], ["Sr", "4i", 0, 0, 0.3199], ["Rh", "2d", 0.5, 0, 0.5], ["Rh", "4h", 0, 0.2239, 0.5], ["Ga", "8l", 0, 0.2911, 0.114], ["Ga", "8l", 0, 0.3465, 0.3278]], "relaxed_in": "r²SCAN", "starting_structure": "a calculated one from the Alexandria database"}, "ground_state": {"method": "r²SCAN", "program": "dft", "energy_above_hull_meV_per_atom": 114, "magnetic_order": "none"}, "notes_on_the_results": {"notes": ["The plasma frequency is 3.49 eV along a, 2.89 along c and 2.68 along b, with a root mean square of 3.04. On their own k-mesh, these sums have 0.53 states per eV and atom at the Fermi level.", "The resistivity times λ is 15.6 × 10⁻¹⁶ Ω m² along a, 25.5 along c and 28.5 along b, with a harmonic mean of 21.7."]}, "run_times": {"this_property": ["r²SCAN single point with band energies, 10 runs (14 atoms, 160 k-points): from 17 s (bands at 54 k-points) to 1.7 min (bands at 1,196 k-points) on 16 vCPUs (Intel Xeon), summing to 9.7 min.", "BoltzTraP2, band interpolation and Boltzmann transport, 5 runs (14 atoms, 7 bands): from 2 s (54 irreducible k-points) to 20 s (2,392 irreducible k-points) on 4 vCPUs (AMD EPYC), summing to 32 s.", "Together these used 2.6 vCPU-hours."]}}